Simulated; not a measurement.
{"property": "core-level binding energies and their shifts (XPS)", "surface": "α-cristobalite SiO₂(101) with 4.9 single silanols per nm²", "species": "What this step leaves on the surface.", "step": "Co-reactant's ligand exchange, on α-cristobalite SiO₂(101) with 4.9 single silanols per nm²: first HfCp(NMe₂)₃ binds at O–H and loses NMe₂ as HNMe₂; and in this step H₂S replaces the grafted group's NMe₂ with SH, releasing HNMe₂", "equation": "O–Hf(C₅H₅)(NMe₂)₂* + H₂S → O–Hf(C₅H₅)(NMe₂)(SH)* + HNMe₂", "notation": "A star marks what is bound to the surface. The atoms before a grafted atom count the surface's hydrogens that its ligands have taken, and it may be bonded to more. Cp is cyclopentadienyl and NMe₂ is dimethylamido.", "molecules": ["HfCp(NMe₂)₃, (cyclopentadienyl)tris(dimethylamido)hafnium", "H₂S, hydrogen sulfide", "HNMe₂, dimethylamine"], "structure_from": "r²SCAN+rVV10 in our DFT code relaxed it, after a search with a learned potential. In that functional the step's energy is -0.40 eV, where a negative one is downhill. That doesn't show that the step occurs, and the product may have lower forms.", "series": ["Core levels after a step on α-cristobalite SiO₂(101) with 4.9 single silanols per nm²: first M(C₅H₅)(NMe₂)₃ binds at O–H and loses NMe₂ as HNMe₂; and in this step H₂S replaces the grafted group's NMe₂ with SH, releasing HNMe₂, changing the central atom M", "Core levels after a step on α-cristobalite SiO₂(101) with 4.9 single silanols per nm²: first a precursor of Hf binds at O–H and loses NMe₂ as HNMe₂; and in this step H₂S replaces the grafted group's NMe₂ with SH, releasing HNMe₂, changing the rest of the precursor", "Core levels after a step on α-cristobalite SiO₂(101) with 4.9 single silanols per nm²: first HfCp(NMe₂)₃ binds at O–H and loses NMe₂ as HNMe₂; and in this step HY replaces the grafted group's NMe₂ with Y, releasing HNMe₂, changing the molecule HY"], "slab": "The slab was cut from the bulk crystal, with two sheets of tetrahedra. Its lowest layers are held at the bulk's places, and their cut bonds are capped with H. Its top was annealed with the learned potential PET-MAD-S 1.6, and r²SCAN+rVV10 then chose among several forms. Here its cell has 64 O, 32 Si, 27 H, Hf, 7 C, N and S in all, on 1.63 nm², which makes 0.61 of the added species per nm².", "definition": "A binding energy is the energy that takes one electron out of that atom's core shell, with the other electrons relaxed and the nuclei held, as in the main line of an X-ray photoelectron spectrum (XPS). It counts from the clean face's vacuum level, with the substrate's own lines held where they are on the clean face, as spectra are aligned in practice. A measured spectrum counts from the sample's Fermi level, and so lies several eV lower, so it's the distances between the lines here, the substrate's included, that compare with one. A shift is this line less the other, so that a positive one is a higher binding energy. Its initial-state part is the change in the depth of the shell's Kohn–Sham level without a hole, and its final-state part is the rest, which is negative where the hole is better screened. Satellites, multiplets and vibrations are left out.", "method": "Plane-wave PAW DFT in VASP 6.6.1, in r²SCAN, HSE06 and PBEsol, all on that one structure, with a cutoff of 450 eV, real-space projectors, Gaussian smearing of 0.05 eV, the Γ point, and the Coulomb kernel cut off across the vacuum. The PAW files are O, Si_GW, H, Hf_sv_GW, C, N_GW and S_GW. Each energy is the difference of two self-consistent total energies, with and without the hole (ΔSCF). The hole is spherical and has no spin, and the rest of the core is frozen. The runs have no spin. The electron leaves the slab. Our own classical correction turns the thin slab, with a hole in every cell, into a thick solid with one hole. It treats the hole as a charge in a layered dielectric (after Komsa and Pasquarello, Phys. Rev. Lett. 110, 095505, 2013), whose permittivity is the slab's own answer to a field in r²SCAN. With a hole the bands' fillings are held, with few or no empty bands, so VASP's warnings of too few bands and of their order are expected. The energy is minimised until a step gains under 3 meV, or for at most 16 steps (twice, if those still gain over 30), in PBEsol from the ground state's orbitals, and then in each other functional from the last one's. That aims at the state which grows out of the ground state, though where the hole pulls an empty level down, electrons can drift into it. Charges are Bader's, from critic2, and count the hole's own. They're only a rough guide to a shift, since a hole makes its atom's basin swell, and the border between two atoms of one element moves easily. So a species' gain of Bader electrons overstates what the hole draws from the slab, most of all where its atom is bonded to the surface. A bond here is a distance within about 0.4 Å of the sum of two covalent radii.", "scale": "The calculation gives only differences, so each functional is made to match one measured line of each element, which no shift depends on: Hf 4f7/2 at 14.2 eV from the Fermi level in hafnium (as given by the X-Ray Data Booklet), with HSE06 made to match r²SCAN on HfCl4 gas instead; S 2p3/2 at 170.2 eV in H2S gas (as given by Jolly, 1980); N 1s at 405.52 eV in NH3 gas (as given by Jana and Herbert, 2023); C 1s at 290.84 eV in CH4 gas (as given by Wang and Chong, 2025); O 1s at 539.9 eV in H2O gas (as given by Ozaki et al., 2016); Si 2p3/2 at 107.1 eV in SiH4 gas (our estimate from the 107.3 eV that Ozaki et al., 2016 give for Si 2p, which we take for the doublet's centre). ", "known_errors": "Our lab check was on OH, water and small molecules on oxides, half of them on TiO₂. r²SCAN missed 14 measured shifts between two lines of one element in one sample by 0.30 eV on average, or 11% of their mean size (HSE06 by 0.31 eV and PBEsol by 0.29 eV), and by 1.1 at most, and had the right sign in 14 of the 14 of 0.2 eV or more. It missed 4 distances between lines of unlike elements by 0.34 eV on average, or 0.16% (HSE06 by 0.26 eV and PBEsol by 0.53 eV), and by 0.5 at most. That met our own marks. It had no case like this one, with such a species on this sort of substrate, so these values' errors may be larger. A transition metal's own line in a compound is less sure: r²SCAN missed 6 measured shifts of Ti, Cr, Fe and Co between gases by 0.45 eV on average, or 18% (HSE06 by 0.30 eV). The scale of Hf is set in a metallic crystal, and carries over to other materials less well. On such scales r²SCAN's binding energies of gases were off from measurements by -0.1 to +0.1 eV for Sn, -1.2 to -0.3 eV for Ti, -1.1 to -0.3 eV for Cr, +0.3 to +0.4 eV for Fe and +0.2 to +0.9 eV for Co (at most 0.3%), and no other element was tested. A distance between such a line and another element's has that error too, and shifts between like compounds should be surer. On the molecules by which we chose the PAW files, r²SCAN's shifts differed on average from those of all-electron PySCF, whose whole core relaxes, by 0.04 eV for Hf (2%; 3 molecules; 0.25 eV in the final-state part alone), 0.29 eV for S (6%; 6 molecules; 0.05 eV in the final-state part alone), 0.04 eV for N (1%; 8 molecules; 0.02 eV in the final-state part alone), 0.05 eV for C (1%; 10 molecules; 0.03 eV in the final-state part alone), 0.03 eV for O (2%; 8 molecules; 0.05 eV in the final-state part alone) and 0.18 eV for Si (7%; 6 molecules; 0.11 eV in the final-state part alone). In tests on a few insulators and semiconductors, a line moved by 0.03 eV on average and 0.16 at most with the holes twice as far apart, at the same coverage (21 holes, in PBEsol); by 0.03 eV on average and 0.10 at most with a thicker slab (9 holes, in PBEsol); by 0.01 eV on average and 0.08 at most with a finer k-mesh (15 holes, in PBEsol); by 0.03 eV on average and 0.13 at most with a cutoff of 600 eV and exact projectors (9 holes, in r²SCAN). Between our thin slabs of one compound, the distance of the substrate's own lines from each other varies by up to about 0.4 eV (0.7 in SrTiO₃). No shift of a surface species from a free molecule was checked against measurements, and such a one also has the error of the face's vacuum level. The lines are for this coverage, and include the field of the species in the other cells. In three PBEsol tests outside metals, a quarter of the coverage moved a line by 0.14 to 0.37 eV, or 14 to 27% of the species' change to the vacuum level. A line also depends on its structure: bonds 0.02 Å shorter moved one molecule's Hf 4f by 0.22 eV.", "substrate": {"about": "Its own lines are of a hole on one atom near the clean slab's middle, which is only 4 Å under its outermost atoms, moved by their initial-state shifts to the mean of that element's atoms there.", "binding_energy_eV": {"Si 2p3/2": {"r²SCAN": 108.64, "HSE06": 108.69, "PBEsol": 108.4}, "O 1s": {"r²SCAN": 537.97, "HSE06": 537.95, "PBEsol": 537.94}}, "electronic_permittivity_in_the_slab's_middle_in_r²SCAN": 2.2, "change_of_the_vacuum_level_from_the_clean_face's_in_r²SCAN_eV": -0.43}, "lines": [{"line": "Hf 4f7/2", "atom": "Hf1", "which_is": "Hf in C7H12HfNS, bonded to N, 5 C and S, and to O of the surface", "atoms_like_it_with_itself": 1, "bond_lengths_ang": {"N": [2.02], "C": [2.46, 2.47, 2.52, 2.53, 2.55], "S": [2.47], "surface O": [1.95]}, "height_over_the_clean_face's_outermost_heavy_atom_ang": 1.6, "binding_energy_eV": {"r²SCAN": 21.68, "HSE06": 21.62, "PBEsol": 21.37}, "shifts": [{"from": "free HfCp(NMe2)3's Hf bonded to 3 N and 5 C", "eV": {"r²SCAN": 1.23, "HSE06": 1.23, "PBEsol": 1.2}, "initial-state_part_in_r²SCAN_eV": 1.67, "final-state_part_in_r²SCAN_eV": -0.44}], "in_r²SCAN": {"bader_charge_without_and_with_the_hole_e": [2.29, 2.25], "species'_gain_of_bader_electrons_with_the_hole": 0.2, "correction_for_the_hole's_images_already_included_eV": 2.25}}, {"line": "S 2p3/2", "atom": "S2", "which_is": "S in C7H12HfNS, bonded to H and Hf", "atoms_like_it_with_itself": 1, "bond_lengths_ang": {"H": [1.35], "Hf": [2.47]}, "hydrogen_bonds": ["accepted from O, 2.21 Å from the H", "donated to O, 2.23 Å from the H"], "height_over_the_clean_face's_outermost_heavy_atom_ang": 2.2, "binding_energy_eV": {"r²SCAN": 167.86, "HSE06": 167.9, "PBEsol": 167.91}, "shifts": [{"from": "free H2S's S bonded to 2 H", "eV": {"r²SCAN": -2.34, "HSE06": -2.3, "PBEsol": -2.29}, "initial-state_part_in_r²SCAN_eV": -0.34, "final-state_part_in_r²SCAN_eV": -2.0}], "in_r²SCAN": {"bader_charge_without_and_with_the_hole_e": [-0.55, -0.33], "species'_gain_of_bader_electrons_with_the_hole": 0.15, "correction_for_the_hole's_images_already_included_eV": 2.25}}, {"line": "N 1s", "atom": "N3", "which_is": "N in C7H12HfNS, bonded to 2 C and Hf", "atoms_like_it_with_itself": 1, "bond_lengths_ang": {"C": [1.45, 1.46], "Hf": [2.02]}, "height_over_the_clean_face's_outermost_heavy_atom_ang": 1.9, "binding_energy_eV": {"r²SCAN": 403.42, "HSE06": 403.46, "PBEsol": 403.6}, "shifts": [{"from": "free HfCp(NMe2)3's N bonded to 2 C and Hf (the mean of 3 such atoms, at 402.88 eV in r²SCAN, which lie from 402.71 to 402.98)", "eV": {"r²SCAN": 0.55, "HSE06": 0.59, "PBEsol": 0.52}, "initial-state_part_in_r²SCAN_eV": 1.12, "final-state_part_in_r²SCAN_eV": -0.57}], "in_r²SCAN": {"bader_charge_without_and_with_the_hole_e": [-1.31, -1.2], "species'_gain_of_bader_electrons_with_the_hole": 0.11, "correction_for_the_hole's_images_already_included_eV": 2.25}}, {"line": "C 1s", "atom": "C4", "which_is": "C in C7H12HfNS, bonded to 3 H and N", "atoms_like_it_with_itself": 2, "bond_lengths_ang": {"H": [1.09, 1.1, 1.1], "N": [1.45]}, "height_over_the_clean_face's_outermost_heavy_atom_ang": 2.9, "binding_energy_eV": {"r²SCAN": 291.04, "HSE06": 291.05, "PBEsol": 291.0}, "shifts": [{"from": "free HfCp(NMe2)3's C bonded to 3 H and N", "eV": {"r²SCAN": 0.28, "HSE06": 0.28, "PBEsol": 0.27}, "initial-state_part_in_r²SCAN_eV": 0.71, "final-state_part_in_r²SCAN_eV": -0.43}], "in_r²SCAN": {"bader_charge_without_and_with_the_hole_e": [0.34, -0.74], "species'_gain_of_bader_electrons_with_the_hole": 0.09, "range_of_the_like_atoms'_initial-state_shifts_from_this_one_eV": [0.0, 0.08], "correction_for_the_hole's_images_already_included_eV": 2.31}}, {"line": "C 1s", "atom": "C5", "which_is": "C in C7H12HfNS, bonded to H, 2 C and Hf", "atoms_like_it_with_itself": 5, "bond_lengths_ang": {"H": [1.08], "C": [1.41, 1.42], "Hf": [2.52]}, "height_over_the_clean_face's_outermost_heavy_atom_ang": 3.7, "binding_energy_eV": {"r²SCAN": 290.36, "HSE06": 290.47, "PBEsol": 290.39}, "shifts": [{"from": "free HfCp(NMe2)3's C bonded to H, 2 C and Hf", "eV": {"r²SCAN": 0.43, "HSE06": 0.44, "PBEsol": 0.41}, "initial-state_part_in_r²SCAN_eV": 0.92, "final-state_part_in_r²SCAN_eV": -0.49}], "in_r²SCAN": {"bader_charge_without_and_with_the_hole_e": [-0.13, -1.28], "species'_gain_of_bader_electrons_with_the_hole": 0.11, "range_of_the_like_atoms'_initial-state_shifts_from_this_one_eV": [-0.09, 0.03], "correction_for_the_hole's_images_already_included_eV": 2.32}}, {"line": "O 1s", "atom": "O6", "which_is": "surface O bonded to Si, and to Hf of the species", "atoms_like_it_with_itself": 1, "bond_lengths_ang": {"Si": [1.6], "species Hf": [1.95]}, "height_over_the_clean_face's_outermost_heavy_atom_ang": -0.3, "binding_energy_eV": {"r²SCAN": 536.7, "HSE06": 536.67, "PBEsol": 536.74}, "shifts": [{"from": "the substrate's own line", "eV": {"r²SCAN": -1.27, "HSE06": -1.28, "PBEsol": -1.21}, "initial-state_part_in_r²SCAN_eV": -0.52, "final-state_part_in_r²SCAN_eV": -0.75}], "in_r²SCAN": {"bader_charge_without_and_with_the_hole_e": [-1.47, -0.84], "correction_for_the_hole's_images_already_included_eV": 2.12}}], "agreement_of_the_functionals": {"shifts_whose_sign_they_agree_on": 6, "shifts_whose_sign_they_disagree_on": 0, "their_mean_span": "0.05 eV, or 5% of the shifts' mean size"}, "clean_face's_top_atoms'_binding_energies_in_r²SCAN_eV": ["O bonded to H and Si, 0.3 Å deep: 538.52", "O bonded to 2 Si, 1.3 Å deep: 538.13", "O bonded to 2 Si, 1.9 Å deep: 538.04", "O bonded to 2 Si, 2.9 Å deep: 537.98"], "structure": {"about": "In Å, with z along the outward normal. The atoms with lines are numbered, and the rest of the species and the slab's nearest atoms follow.", "cell_ang": [[12.857, 0.0, 0.0], [-2.052, 12.692, 0.0], [0.0, 0.0, 23.0]], "atoms": ["Hf1 0.00 0.00 0.00", "S2 1.25 2.04 0.59", "N3 1.35 -1.46 0.33", "C4 2.44 -1.57 1.28", "C5 -1.31 0.40 2.11", "O6 -0.19 -0.09 -1.94", "C -2.49 0.39 0.15", "C -2.21 -0.95 0.50", "C -1.49 -0.95 1.73", "C -1.93 1.22 1.14", "H -3.02 0.71 -0.73", "H -2.51 -1.83 -0.06", "H -1.13 -1.82 2.26", "H -0.77 0.74 2.99", "H -1.95 2.30 1.15", "C 0.88 -2.77 -0.12", "H 2.79 -0.58 1.58", "H 2.13 -2.12 2.19", "H 3.28 -2.12 0.84", "H 0.55 -3.38 0.73", "H 0.03 -2.67 -0.80", "H 1.67 -3.31 -0.65", "H 2.28 1.68 -0.21", "Si -0.30 -0.71 -3.41", "H 0.07 3.12 -0.93", "O 3.49 0.30 -1.48", "O 3.68 -3.21 -1.90", "H 2.90 -0.45 -1.30", "O 0.26 0.37 -4.49", "O 0.57 -2.07 -3.50", "H -2.71 3.17 -1.64", "O -1.81 -1.15 -3.78", "O -3.65 3.12 -1.91", "O -3.13 1.06 -3.49", "O -0.58 -4.43 -2.93", "H 4.59 -3.07 -1.61", "O 1.94 -4.24 -3.62", "O 2.24 1.76 -3.33", "Si 3.59 0.94 -2.96", "O -0.59 3.55 -1.52", "O -4.30 -1.28 -2.91", "Si 0.47 -3.64 -3.88", "Si -3.92 2.46 -3.37", "Si 3.49 -3.86 -3.38", "Si 1.07 1.77 -4.45", "Si -3.28 -0.50 -3.90"]}, "run_times": ["the ground state of a slab in VASP, in PBEsol and then r²SCAN and then HSE06, with its answer to a field (133 atoms): 1,635 s on 16 vCPUs (Intel Xeon).", "a core hole of a slab in VASP, in PBEsol and then r²SCAN and then HSE06, 6 runs (133 atoms): 967 to 1,389 s each on 16 vCPUs (AMD EPYC)."]}